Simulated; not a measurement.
{"formula": "Pu2Br2F3", "space_group": "C2/m", "property": "relaxed structure and formation energy", "method": {"name": "r²SCAN", "program": "dft", "known_error": "On compounds of Pa to Cm in our tests, with or without rVV10, it missed over 50 measured formation enthalpies by 0.07 to 0.08 eV per atom and 147 volumes by 2.2% on average."}, "notes": ["A learned potential took the relaxation's first steps, and DFT finished it. No distortion of lower symmetry was looked for, except any that an order of spins or orbitals brings, so the crystal may be unstable against one.", "The values with spin–orbit coupling rest on a further run, with no atom moved and the spins started along c. All the others leave it out. With Pa to Cm we haven't tested the coupling's effect on the formation energy against measurement, and it can differ much between functionals and between programs.", "The hull is built from a list of measured and predicted phases of these elements, in the same method. Most of those were relaxed by a learned potential and then loosely by DFT, which in a few left the potential's cell as it was.", "In our tests the cohesive energies of Th to Cm missed by up to 1 eV per atom.", "The density takes Pu's mass number as 244.", "A label such as F1 counts that element's sites, in the structure's order.", "Our list of phases has no other structure of this formula, so none was compared.", "A partly filled 5f shell has several states in r²SCAN, and a calculation can end in one that is up to 0.1 eV per atom above the lowest, with another gap and another ranking of the magnetic orders.", "The moments on plutonium are the spins alone, without the orbital moment, which opposes the spin and is usually as large or larger. The real moments on plutonium, and their order, may be quite different, or they may vanish. With five 5f electrons plutonium's real moment is about 1 μB at most, and with six it is zero, so a larger spin here doesn't mean a larger real moment.", "Plutonium has no stable isotope, so this crystal is radioactive.", "Its gap is called direct or indirect in the zone of the magnetic cell, which is 4 times as large as the crystal's primitive cell and folds its bands. r²SCAN puts the filled 5f levels of plutonium too high and the empty ones too low, so the real gap may be much wider than r²SCAN's, as it was by 1.5 to 2 eV in our tests of three dioxides.", "r²SCAN can choose the wrong magnetic order, or give one to a crystal that really has none."], "caution": "Some of these results are doubtful; see the notes after them.", "structure": {"cell": {"a": 10.976, "b": 3.949, "c": 7.223, "beta": 116.65}, "sites": [["Pu", "4i", 0.3507, 0, 0.7751], ["Br", "4i", 0.3684, 0, 0.2191], ["F", "2a", 0, 0, 0], ["F", "4i", 0.1645, 0, 0.4263]], "relaxed_in": "r²SCAN", "before_relaxation": {"source": "a calculated one from the Alexandria database", "space_group": "C2/m", "cell": {"a": 10.986, "b": 3.95, "c": 7.335, "beta": 116.53}, "sites": [["Pu", "4i", 0.347, 0, 0.7732], ["Br", "4i", 0.369, 0, 0.2166], ["F", "2a", 0, 0, 0], ["F", "4i", 0.1632, 0, 0.4221]]}}, "values": {"formation_energy_eV_per_atom": -3.185, "energy_above_hull_meV_per_atom": 35, "cohesive_energy_eV_per_atom": 4.87, "band_gap_eV": 0.48, "gap_is_direct": true, "least_direct_gap_eV": 0.48, "density_g_per_cm3": 8.37, "volume_Å3_per_atom": 19.99, "magnetic_order": "antiferromagnetic", "kind_of_order_is_decided_in_this_method": true, "net_moment_μB_per_formula_unit": 0.0, "formation_energy_with_spin_orbit_eV_per_atom": -3.115, "band_gap_with_spin_orbit_eV": 0.46, "dimensions_of_bonding": 3, "is_polar": false, "nearest_neighbours_Å": {"Pu–F": 2.41, "Pu–Br": 3.06}, "neighbours": {"Pu": "5 F (2 at 2.41, 1 at 2.43 and 2 at 2.61 Å), 4 Br (1 at 3.06, 1 at 3.12 and 2 at 3.13 Å) and 1 Pu at 3.43 Å", "Br": "4 Pu (1 at 3.06, 1 at 3.12 and 2 at 3.13 Å)", "F1": "4 Pu at 2.61 Å", "F2": "3 Pu (2 at 2.41 and 1 at 2.43 Å)"}, "lowest_mixture_of_other_formulas": [{"formula": "Pu2BrF4", "space_group": "R-3m", "share_of_atoms": 0.75, "formation_energy_eV_per_atom": -3.633, "structure_is_from": "Alexandria"}, {"formula": "Pu2Br5", "space_group": "P2_1/m", "share_of_atoms": 0.25, "formation_energy_eV_per_atom": -1.981, "structure_is_by_analogy": true}], "energy_above_that_mixture_meV_per_atom": 35}, "notes_on_the_results": {"notes": ["Through its 4 Br and 5 F, Pu shares faces with 3 Pu, edges with 4 Pu, and corners with 6 Pu.", "The formation energy is relative to distorted δ-Pu (not its usual form, antiferromagnetic in r²SCAN, unlike the real metal), solid Br₂ and F₂ molecules.", "Spin–orbit coupling changes the gap by at most a third, and on average narrows the direct gaps by under a third of the least one, so the bands are taken not to be inverted by it. Its band edges weren't searched for again with spin–orbit coupling, so its gap with that may be too wide."]}, "run_times": {"relaxation_and_ground_state": ["The learned potential PET-OMat, first guess at the structure, which DFT may not use (7 atoms): 6 s on 4 vCPUs (AMD EPYC).", "r²SCAN single point, 8 runs (7 atoms, spin-polarised): from 26 s (144 k-points, light settings) to 2.1 min (288 k-points) on 4 vCPUs (Intel Xeon), summing to 7.1 min.", "r²SCAN single point, 14 runs (spin-polarised): from 9 s (14 atoms, 72 k-points, light settings) to 2.7 min (28 atoms, 72 k-points) on 16 vCPUs, summing to 9.3 min.", "r²SCAN relaxation, 3 runs (spin-polarised): from 75 s (7 atoms, 144 k-points, 8 steps) to 3.1 min (14 atoms, 144 k-points, 4 steps) on 16 vCPUs (Intel Xeon), summing to 7.2 min.", "r²SCAN single point with band energies, 3 runs (28 atoms, spin-polarised): from 43 s (24 k-points, bands at 14 k-points) to 2.5 min (72 k-points, bands at 99 k-points) on 16 vCPUs (Intel Xeon), summing to 5.6 min.", "r²SCAN+SOC single point with band energies (28 atoms, 24 k-points, bands at 14 k-points): 35 min on 16 vCPUs (Intel Xeon).", "Together these used 16 vCPU-hours."]}}